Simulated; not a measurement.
{"formula": "Gd2NCl3", "space_group": "Pbcn", "property": "effective masses", "method": {"name": "r²SCAN without spin–orbit coupling or phonons, as the bare bands' conductivity masses, averaged over each edge's carriers at 300 K", "program": "The DFT code and BoltzTraP2 26.3.1", "known_error": "We have no test on magnets or on bands as narrow as its electrons' and holes', whose masses depend strongly on the functional, and whose real carriers often hop as small polarons."}, "notes": ["A carrier's mass is the harmonic mean over directions.", "The distance to the next band is the least at one k-point, among the states within 0.1 eV of the edge.", "Spin–orbit coupling on its heavy atoms can change the masses markedly.", "The moments are held in their order, which a real crystal may have lost at 300 K. Another order, even of nearly the same energy, can halve or double a heavy mass.", "Values are capped at 50 mₑ. A heavier mass is only rough, and the interpolation's noise can make it far too light.", "Coordinates of k are in the reciprocal axes of the conventional cell.", "The remaining notes are on the crystal's structure and ground state.", "The gap of a halide in r²SCAN is typically 25 to 35% too narrow, by our tests.", "r²SCAN can choose the wrong magnetic order, or give one to a crystal that really has none."], "values": {"electron_mass_mₑ": 17, "electron_masses_by_direction_mₑ": {"along c": 8.7, "along b": 19, "along a": "over 50"}, "electron_density_of_states_mass_mₑ": 12, "effective_density_of_conduction_states_at_300_K_per_cm3": 1.1e+21, "conduction_bottom_at": "Γ", "distance_to_the_next_conduction_band_of_its_spin_eV": 0.0, "hole_mass_mₑ": 3.6, "hole_masses_by_direction_mₑ": {"along c": 3.0, "along b": 3.7, "along a": 4.3}, "hole_density_of_states_mass_mₑ": 5.8, "effective_density_of_valence_states_at_300_K_per_cm3": 3.5e+20, "valence_top_at": "near k = (0, 0, 0.4)", "distance_to_the_next_valence_band_of_its_spin_eV": 0.0}, "structure": {"cell": {"a": 13.065, "b": 6.738, "c": 6.144}, "sites": [["Gd", "8d", 0.0916, 0.1731, 0.0069], ["N", "4c", 0, 0.9905, 0.25], ["Cl", "4c", 0, 0.4992, 0.25], ["Cl", "8d", 0.2198, 0.1382, 0.3928]], "relaxed_in": "r²SCAN", "starting_structure": "a calculated one from the Materials Project"}, "ground_state": {"method": "r²SCAN", "program": "dft", "energy_above_hull_meV_per_atom": 0, "magnetic_order": "antiferromagnetic"}, "notes_on_the_results": {"notes": ["Electrons, whose edge lies at Γ: 8.69 mₑ along c, 18.6 along b and 220 along a, with a harmonic mean of 17.3. Their density-of-states mass, with all bands and valleys, is 12.1 mₑ. At the edge's own wavevector, the next band of its spin lies 0.01 eV higher. Among the states within 0.1 eV of the edge, that vertical distance falls to zero."]}, "run_times": {"this_property": ["r²SCAN single point with band energies, 10 runs (24 atoms, 72 k-points, spin-polarised): from 33 s (bands at 1 k-point) to 2.2 min (bands at 160 k-points) on 16 vCPUs (AMD EPYC), summing to 17 min.", "BoltzTraP2, band interpolation and Boltzmann transport (24 atoms, 72 bands, 514 irreducible k-points): 12 s on 4 vCPUs (Intel Xeon).", "Together these used 4.4 vCPU-hours."]}}